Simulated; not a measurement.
{"material": "amorphous SiO₂/largely crystalline HfO₂ with an oxide layer of Al, at 10.9×10¹⁴ cations/cm²", "family": "thinner and thicker dipole layers between amorphous silica and largely crystalline hafnia", "design": {"dopant": "Al", "codopant": null, "share": 50, "cations": 12}, "added_cations_1e14_per_cm2": {"Al": 10.88}, "method": "Learned potentials made this structure. NEP89 quenched the two films, and PET-MAD relaxed them, and then, with every mass set to 25 u, melted the middle of the stack at 5000 K, held it at 3200 K for 4.5 ps, cooled it to 1400 K in 9 ps and then to 100 K, and relaxed it. r²SCAN at 500 eV (PAW, Γ point, dipole correction) then relaxed it for up to 12 steps, towards 0.12 eV/Å. Atoms tagged 0 stayed where the potentials put them, and those tagged 2 moved as one body. The undoped stacks' and crystalline oxides' values were calculated beforehand in the DFT code, with the same PAW files. A threshold shift is the vacuum step of a blank, which is the same stack with a layer of HfO₂, less this stack's. The blank's layer has as many cations as this one. What HSE06 adds to the blank is taken from a blank with eight. No cell was tested for whether bonds still join the silica to the hafnia.", "check_against_measurements": "At this dose the method failed its check. With La, Al and Y, mean shifts from the blank were 0.37 V off, where predicting no shift gives 0.29, though the three came out in the measured order. From the stack with no layer, which wasn't the check's zero, they were 0.20 V off. The measured values were interpolated or scaled from other doses, and the other elements and quantities are unchecked at this one. Measured with Al alone, in other stacks: +40 mV for each 10¹⁴/cm² (Suarez-Segovia et al., IEEE Electron Device Letters), and +0.12 V for 0.56 nm of its oxide (Zheng et al., IEEE Transactions on Electron Devices, 2022).", "limits": "There is no silicon channel, gate metal or fixed charge, and the layer was put at the interface by hand. The potentials have no explicit long-range electrostatics. PET-MAD's energies favour large dipoles more than r²SCAN's do, so it probably exaggerates differences between layers. The slab's free faces can set its gap. The melt's height is fixed by an assumed volume for each oxide, which the added thickness mostly repeats.", "note": "This is one small glass. Its step scatters from glass to glass by 0.6 to 1.2 V, depending on the layer, so only the mean of many is a prediction. A state's shares are as the DFT code divides it among the atoms, and another division would give other shares.", "zero_of_the_shifts": "The blank only adds HfO₂ to HfO₂, which should shift nothing, yet its vacuum step lies 0.41 ± 0.05 V from that of the stack with no layer, for an unknown cause. So the zero of these shifts is unsure by about that much, and those from the blank were mostly more negative than the measured ones.", "threshold_shift_of_all_cells_V": {"mean": 0.295, "standard_error": 0.088, "cells": 125, "mean_from_the_stack_with_no_layer": 0.718}, "r2SCAN": {"vacuum_step_hafnia_less_silica_eV": -1.593, "slab_gap_eV": 4.41, "highest_filled_state_shares": {"Si": 0.0, "O": 0.95, "Hf": 0.05, "Al": 0.0}, "lowest_empty_state_shares": {"Si": 0.0, "O": 0.39, "Hf": 0.6, "Al": 0.0}, "threshold_shift_V": -0.552, "largest_force_left_eV_per_angstrom": 0.052, "dopants": {"Al": {"effective_coordination_number": 4.28, "oxygen_bond_angstrom": 1.808, "share_of_its_oxygens_on_Si": 0.37, "share_of_its_oxygens_on_Hf": 0.68}}, "Si_O_Si_bridges": 40, "oxygens_on_one_Si": 16, "O_O_bonds": 0}, "structure_from_the_learned_potentials": {"cell_angstrom": [10.5, 10.5, 29.0], "elements": "Si O O Si O O Si O O O O O O O O O O O Si Si O Si O O O O Si Si O O Si O O Si Si O Si O Si Si O O O O Si Si O O O O O O O Si Si O O O Si Si Si O O Si O O O Si O O O Si O Hf Hf O Hf O O O Hf O O Hf O O O O O O Hf Hf Hf O O O O Hf O Hf Hf O O Hf Hf O O Hf O Hf Hf O Hf O Hf O Hf O O O O O Hf O O Hf O O O Hf O O O O O O O O O O O Hf O Hf O Al O O Al Al O Al O O O O Al Al O O O Al Al O Al Al O O O Al Al O O O", "tags": "110110010111001001101111011001000100010100000111100100100011011010001010111222122112212221121211222211121221122221121111221122121121211221221112111111111111111111111111111111", "positions_angstrom": [[4.079, 9.8, 11.338], [3.526, 6.613, 9.624], [6.627, 9.704, 5.2], [8.82, 5.277, 12.839], [8.133, 8.806, 12.236], [6.718, 4.893, 7.394], [4.509, 2.993, 8.107], [5.911, 2.86, 8.89], [7.6, 8.615, 7.492], [4.979, 2.208, 18.158], [6.17, 6.124, 12.032], [7.342, 9.893, 9.975], [5.556, 5.339, 5.057], [1.045, 4.351, 5.718], [4.157, 9.911, 9.702], [8.348, 3.036, 8.057], [1.243, 9.675, 5.331], [7.237, 4.697, 9.999], [2.582, 7.214, 10.816], [0.204, 8.68, 6.108], [3.385, 8.379, 11.598], [7.178, 9.921, 11.614], [3.24, 0.479, 12.025], [2.15, 6.194, 11.952], [4.457, 6.346, 7.176], [10.028, 2.106, 10.149], [4.057, 7.172, 14.745], [7.862, 9.688, 6.277], [9.864, 2.401, 6.02], [0.892, 4.462, 10.362], [4.021, 10.445, 8.217], [7.293, 3.114, 5.609], [2.915, 6.08, 5.084], [0.76, 3.073, 9.656], [3.371, 5.82, 8.239], [4.822, 3.277, 6.528], [7.117, 3.914, 8.638], [0.528, 10.173, 10.082], [1.555, 5.878, 5.973], [7.181, 6.114, 10.8], [3.652, 4.265, 8.657], [3.831, 10.454, 5.096], [1.917, 5.953, 7.554], [3.85, 1.557, 8.306], [6.113, 4.17, 6.055], [0.468, 1.011, 10.936], [6.907, 7.288, 9.718], [1.536, 5.65, 14.857], [5.596, 9.829, 11.918], [1.891, 1.73, 5.949], [5.171, 9.845, 7.235], [1.844, 2.019, 10.551], [8.015, 0.734, 6.766], [0.844, 2.901, 6.454], [1.203, 7.236, 14.648], [9.223, 9.119, 5.599], [2.683, 10.059, 7.381], [0.941, 3.118, 8.067], [0.261, 8.76, 9.32], [7.755, 8.539, 9.131], [2.395, 0.167, 5.894], [4.191, 5.678, 14.069], [7.644, 0.815, 12.431], [8.362, 2.306, 6.586], [1.318, 7.765, 9.957], [4.749, 7.971, 5.178], [0.517, 7.113, 5.716], [4.431, 6.442, 5.562], [9.273, 8.222, 9.566], [0.293, 8.938, 7.715], [10.266, 4.658, 12.998], [5.069, 9.499, 5.636], [6.274, 6.675, 17.706], [6.364, 2.192, 19.868], [9.438, 0.71, 14.087], [3.707, 9.119, 22.124], [4.825, 7.371, 22.412], [6.19, 0.368, 23.885], [10.477, 1.981, 17.998], [3.706, 5.624, 22.124], [4.822, 0.37, 22.41], [10.207, 0.391, 20.219], [0.372, 7.55, 16.066], [7.488, 9.113, 23.513], [3.707, 2.122, 22.122], [4.816, 7.131, 20.221], [8.958, 5.617, 22.124], [6.234, 2.114, 21.926], [8.632, 0.364, 23.935], [8.896, 9.355, 14.768], [3.984, 7.292, 18.399], [2.24, 9.118, 23.517], [0.877, 5.566, 19.769], [3.383, 3.872, 23.936], [7.574, 7.473, 19.757], [10.299, 3.721, 20.21], [8.632, 3.862, 23.934], [4.822, 3.873, 22.41], [8.637, 7.366, 23.941], [7.485, 2.113, 23.511], [6.51, 2.37, 13.094], [2.615, 0.938, 17.412], [7.471, 4.186, 19.444], [2.237, 2.12, 23.512], [1.027, 9.203, 19.78], [0.941, 3.87, 23.886], [8.959, 9.113, 22.124], [6.39, 5.89, 19.773], [9.997, 5.446, 18.319], [10.076, 7.365, 22.416], [10.072, 3.865, 22.411], [0.988, 9.109, 21.933], [7.487, 5.614, 23.513], [2.317, 0.482, 20.059], [7.163, 8.436, 18.105], [3.389, 7.372, 23.943], [1.121, 2.092, 19.849], [2.338, 3.563, 19.308], [2.311, 6.28, 18.742], [4.075, 6.771, 16.366], [6.236, 9.112, 21.929], [6.195, 7.366, 23.886], [8.878, 3.623, 18.162], [4.307, 3.933, 16.237], [6.191, 3.868, 23.884], [2.237, 5.621, 23.516], [0.049, 9.61, 18.089], [0.984, 2.114, 21.928], [8.241, 10.098, 17.524], [2.782, 4.156, 14.748], [6.235, 5.616, 21.928], [6.497, 5.164, 15.278], [0.985, 5.614, 21.93], [0.162, 7.406, 20.255], [8.148, 1.762, 19.071], [3.383, 0.372, 23.935], [8.956, 2.113, 22.12], [1.652, 2.816, 15.594], [0.946, 7.365, 23.891], [0.941, 0.37, 23.886], [2.765, 8.849, 18.848], [3.848, 0.102, 18.687], [0.096, 0.356, 15.734], [10.073, 0.364, 22.411], [0.138, 0.866, 12.492], [8.989, 8.071, 13.539], [2.389, 3.506, 12.809], [8.244, 6.478, 13.876], [5.536, 2.654, 16.45], [5.338, 5.467, 16.622], [5.165, 0.606, 20.2], [7.862, 3.914, 15.295], [5.187, 9.152, 18.032], [8.701, 6.032, 11.418], [5.017, 3.708, 20.327], [7.191, 3.216, 16.878], [9.354, 0.507, 18.571], [4.005, 3.683, 18.843], [7.672, 4.121, 13.257], [4.75, 5.168, 18.362], [4.938, 2.626, 12.016], [3.234, 2.208, 11.874], [1.186, 1.483, 16.575], [0.198, 7.693, 13.488], [9.711, 6.299, 16.767], [6.222, 6.223, 13.788], [2.661, 7.98, 14.548], [9.152, 4.687, 16.221], [8.444, 2.261, 14.681], [9.678, 9.184, 16.477], [1.236, 4.753, 12.046], [5.508, 7.761, 14.379], [5.68, 2.054, 14.82], [8.641, 7.677, 16.945]]}, "structure_after_r2SCAN": {"cell_angstrom": [10.5, 10.5, 29.0], "elements": "Si O O Si O O Si O O O O O O O O O O O Si Si O Si O O O O Si Si O O Si O O Si Si O Si O Si Si O O O O Si Si O O O O O O O Si Si O O O Si Si Si O O Si O O O Si O O O Si O Hf Hf O Hf O O O Hf O O Hf O O O O O O Hf Hf Hf O O O O Hf O Hf Hf O O Hf Hf O O Hf O Hf Hf O Hf O Hf O Hf O O O O O Hf O O Hf O O O Hf O O O O O O O O O O O Hf O Hf O Al O O Al Al O Al O O O O Al Al O O O Al Al O Al Al O O O Al Al O O O", "tags": "110110010111001001101111011001000100010100000111100100100011011010001010111222122112212221121211222211121221122221121111221122121121211221221112111111111111111111111111111111", "positions_angstrom": [[4.025, 9.814, 11.324], [3.517, 6.624, 9.621], [6.627, 9.704, 5.2], [8.785, 5.329, 12.77], [8.048, 8.822, 12.148], [6.718, 4.893, 7.394], [4.509, 2.993, 8.107], [5.912, 2.86, 8.888], [7.6, 8.615, 7.492], [4.945, 2.291, 18.002], [6.127, 6.165, 11.948], [7.263, 9.925, 9.915], [5.556, 5.339, 5.057], [1.045, 4.351, 5.718], [4.122, 9.895, 9.695], [8.348, 3.036, 8.057], [1.243, 9.675, 5.331], [7.237, 4.696, 9.998], [2.557, 7.222, 10.795], [0.204, 8.68, 6.108], [3.339, 8.392, 11.592], [7.109, 9.955, 11.55], [3.187, 0.505, 11.993], [2.115, 6.198, 11.923], [4.457, 6.346, 7.176], [9.984, 2.099, 10.117], [4.008, 7.252, 14.605], [7.862, 9.688, 6.277], [9.864, 2.401, 6.02], [0.802, 4.482, 10.327], [4.021, 10.445, 8.217], [7.293, 3.114, 5.609], [2.915, 6.08, 5.084], [0.706, 3.085, 9.637], [3.371, 5.82, 8.239], [4.822, 3.277, 6.528], [7.117, 3.914, 8.638], [0.546, 10.182, 10.046], [1.555, 5.878, 5.973], [7.16, 6.14, 10.74], [3.652, 4.265, 8.657], [3.831, 10.454, 5.096], [1.917, 5.953, 7.554], [3.85, 1.557, 8.306], [6.113, 4.17, 6.055], [0.448, 1.018, 10.889], [6.881, 7.296, 9.653], [1.49, 5.725, 14.739], [5.54, 9.857, 11.901], [1.891, 1.73, 5.949], [5.171, 9.845, 7.235], [1.804, 2.046, 10.512], [8.015, 0.734, 6.766], [0.844, 2.901, 6.454], [1.168, 7.309, 14.493], [9.223, 9.119, 5.599], [2.683, 10.059, 7.381], [0.941, 3.118, 8.067], [0.243, 8.765, 9.312], [7.729, 8.564, 9.116], [2.395, 0.167, 5.894], [4.156, 5.75, 13.947], [7.598, 0.851, 12.333], [8.362, 2.306, 6.586], [1.284, 7.753, 9.944], [4.749, 7.971, 5.178], [0.517, 7.113, 5.716], [4.431, 6.442, 5.562], [9.244, 8.279, 9.58], [0.293, 8.938, 7.715], [10.216, 4.683, 12.942], [5.069, 9.499, 5.636], [6.241, 6.792, 17.521], [6.35, 2.294, 19.688], [9.366, 0.763, 13.988], [3.718, 9.225, 21.933], [4.835, 7.476, 22.222], [6.2, 0.473, 23.694], [10.455, 2.062, 17.817], [3.716, 5.73, 21.934], [4.833, 0.475, 22.22], [10.202, 0.49, 20.035], [0.337, 7.65, 15.901], [7.499, 9.219, 23.323], [3.718, 2.227, 21.932], [4.816, 7.238, 20.05], [8.968, 5.722, 21.934], [6.244, 2.219, 21.736], [8.643, 0.469, 23.745], [8.849, 9.406, 14.645], [3.97, 7.416, 18.239], [2.25, 9.223, 23.327], [0.865, 5.67, 19.581], [3.394, 3.977, 23.746], [7.565, 7.574, 19.576], [10.29, 3.814, 20.021], [8.643, 3.968, 23.744], [4.833, 3.978, 22.22], [8.648, 7.471, 23.751], [7.495, 2.218, 23.32], [6.473, 2.429, 12.964], [2.578, 1.031, 17.251], [7.465, 4.288, 19.273], [2.248, 2.226, 23.322], [1.018, 9.304, 19.6], [0.952, 3.976, 23.696], [8.97, 9.219, 21.933], [6.384, 5.993, 19.594], [10.011, 5.528, 18.119], [10.087, 7.471, 22.225], [10.083, 3.97, 22.221], [0.999, 9.214, 21.743], [7.498, 5.72, 23.323], [2.314, 0.585, 19.898], [7.14, 8.532, 17.93], [3.399, 7.478, 23.753], [1.115, 2.188, 19.66], [2.329, 3.659, 19.128], [2.31, 6.382, 18.586], [4.017, 6.853, 16.221], [6.246, 9.217, 21.739], [6.206, 7.471, 23.696], [8.872, 3.712, 18.01], [4.249, 4.02, 16.145], [6.202, 3.974, 23.694], [2.247, 5.726, 23.326], [0.036, 9.698, 17.916], [0.994, 2.219, 21.738], [8.228, 10.19, 17.35], [2.75, 4.238, 14.642], [6.246, 5.721, 21.738], [6.439, 5.222, 15.156], [0.996, 5.72, 21.74], [0.156, 7.508, 20.07], [8.141, 1.85, 18.911], [3.394, 0.477, 23.744], [8.967, 2.218, 21.93], [1.605, 2.922, 15.472], [0.956, 7.47, 23.701], [0.952, 0.475, 23.695], [2.75, 8.959, 18.673], [3.833, 0.208, 18.517], [0.066, 0.434, 15.582], [10.084, 0.47, 22.221], [0.112, 0.878, 12.442], [8.948, 8.119, 13.426], [2.362, 3.534, 12.726], [8.217, 6.53, 13.801], [5.489, 2.737, 16.31], [5.295, 5.564, 16.485], [5.162, 0.7, 20.027], [7.798, 3.965, 15.165], [5.168, 9.263, 17.86], [8.681, 6.096, 11.356], [5.004, 3.806, 20.141], [7.138, 3.285, 16.745], [9.34, 0.598, 18.396], [3.99, 3.787, 18.654], [7.626, 4.181, 13.149], [4.749, 5.28, 18.219], [4.9, 2.643, 11.885], [3.196, 2.23, 11.8], [1.153, 1.562, 16.416], [0.152, 7.742, 13.331], [9.684, 6.367, 16.576], [6.165, 6.282, 13.687], [2.618, 8.064, 14.401], [9.094, 4.754, 16.066], [8.358, 2.308, 14.557], [9.656, 9.247, 16.334], [1.184, 4.772, 11.995], [5.466, 7.831, 14.256], [5.604, 2.164, 14.675], [8.624, 7.742, 16.8]]}, "run_times": ["melt and quench of 2 cells with the learned potential PET-MAD, 64 runs (174 atoms): 3,056 to 6,190 s each on 4 vCPUs (AMD EPYC).", "r²SCAN relaxation, 128 runs (174 atoms): 103 to 1,002 s each on 16 vCPUs (AMD EPYC, Intel Xeon).", "HSE06 single point, 4 runs (174 atoms): 357 to 930 s each on 16 vCPUs (AMD EPYC, Intel Xeon)."]}